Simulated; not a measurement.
{"formula": "InIrS", "space_group": "Pmn2_1", "property": "spin–orbit splittings at the band edges", "method": {"name": "r²SCAN with spin–orbit coupling", "program": "dft", "known_error": "In our tests on 11 semiconductors with no atom heavier than tellurium, r²SCAN's split-off energies were typically 5% under the measured ones (in Carrier and Wei, arXiv:cond-mat/0403409), while its gaps are usually too narrow, and its spin splittings have had only one test against measurement (Sakano et al., arXiv:1205.3005)."}, "notes": ["The bands, and so the gap, were made self-consistent with spin–orbit coupling, with no atom moved.", "Coordinates of k are in the reciprocal axes of the conventional cell."], "caution": "Some of these results are doubtful; see the notes after them.", "structure": {"cell": {"a": 8.983, "b": 6.479, "c": 5.708}, "sites": [["In", "2a", 0, 0.0972, 0], ["In", "4b", 0.164, 0.5953, 0.1835], ["Ir", "2a", 0, 0.7424, 0.8012], ["Ir", "4b", 0.1668, 0.2253, 0.3658], ["S", "2a", 0, 0.3541, 0.647], ["S", "4b", 0.1782, 0.8683, 0.5438]], "relaxed_in": "r²SCAN", "starting_structure": "a calculated one from the Alexandria database"}, "values": {"r²SCAN_gap_without_the_coupling_eV": 0.39, "r²SCAN_gap_with_the_coupling_eV": 0.32, "valence_top_at": "near k = (0.17, 0.5, 0)", "conduction_bottom_at": "near k = (0.04, 0, 0)", "valence_spin_splitting_meV": 30, "valence_spin_splitting_coefficient_α_eV_Å": 0.13, "conduction_spin_splitting_meV": 23, "conduction_spin_splitting_coefficient_α_eV_Å": 0.39}, "ground_state": {"method": "r²SCAN", "program": "dft", "energy_above_hull_meV_per_atom": 42, "magnetic_order": "none"}, "notes_on_the_results": {"notes": ["r²SCAN's gap with the coupling, 0.32 eV, is well under HSE06's with spin–orbit coupling, 0.83, which can make the spin splittings many times too large.", "Without the coupling, neither edge is a threefold level that lies clear of the other bands, so no split-off energy is given.", "Spins at the valence edge: the band's two branches lie 30 meV apart. The edge lies 0.117 Å⁻¹ from the zone-boundary point k = (0, 0.5, 0), where time reversal makes them meet, and 7.5 meV higher than the band there. Near that point they part by 2αk, with a linear coefficient α of 0.13 eV Å along [1 0 0], 0.05 along [0 1 0], and next to nothing at right angles to both. The spins mix Rashba's pattern with Dresselhaus's. Their component along any one axis makes up at most 87% of their squared length, with each direction of k weighted by its splitting squared. Rashba's pattern makes up 17% of the spins' squared length, with the same weights.", "Spins at the conduction edge: the band's two branches lie 23 meV apart. The edge lies 0.029 Å⁻¹ from Γ, where time reversal makes them meet, and 3.4 meV lower than the band there. Near Γ they part by 2αk, with a linear coefficient α of 0.39 eV Å along [1 0 0], 0.06 along [0 1 0], and next to nothing at right angles to both. The spins keep mostly to one axis, along [0 1 0]. Their component along it makes up 98% of their squared length, with each direction of k weighted by its splitting squared. Rashba's pattern makes up 63% of the spins' squared length, with the same weights.", "The remaining notes are on the crystal's structure and ground state.", "In r²SCAN, a gap as narrow as this crystal's is often half the real one, or less."]}, "run_times": {"this_property": ["r²SCAN+SOC single point with band energies (18 atoms, 48 k-points, with a search for the band edges over many further k-points): 2.8 min on 16 vCPUs (AMD EPYC)."]}}